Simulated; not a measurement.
{"formula": "RbPb2BiCl8", "space_group": "P2/m", "property": "spin–orbit splittings at the band edges", "method": {"name": "r²SCAN with spin–orbit coupling", "program": "dft", "known_error": "In our tests on 11 semiconductors with no atom heavier than tellurium, r²SCAN's split-off energies were typically 5% under the measured ones (in Carrier and Wei, arXiv:cond-mat/0403409), while its gaps are usually too narrow, and its spin splittings have had only one test against measurement (Sakano et al., arXiv:1205.3005)."}, "notes": ["The bands, and so the gap, were made self-consistent with spin–orbit coupling, with no atom moved.", "The crystal has an inversion, which with time reversal keeps every level twofold, so no band's spins are split.", "Coordinates of k are in the reciprocal axes of the conventional cell.", "The remaining notes are on the crystal's structure and ground state.", "Without spin–orbit coupling, the gap in r²SCAN+rVV10 of a compound of Pb, Bi or Po can be far wider than the real one, as it is in PbTe and Bi₂Te₃.", "With spin–orbit coupling a gap in r²SCAN+rVV10 is usually too narrow, so it needn't be nearer the real one than the gap without."], "structure": {"cell": {"a": 6.619, "b": 8.913, "c": 6.577, "beta": 90.41}, "sites": [["Rb", "1a", 0, 0, 0], ["Pb", "2l", 0.5, 0.2485, 0.5], ["Bi", "1b", 0, 0.5, 0], ["Cl", "2m", 0.2596, 0, 0.6021], ["Cl", "2n", 0.231, 0.5, 0.6549], ["Cl", "4o", 0.2548, 0.2844, 0.1387]], "relaxed_in": "r²SCAN+rVV10", "starting_structure": "a calculated one from the Alexandria database"}, "values": {"r²SCAN_gap_without_the_coupling_eV": 3.22, "r²SCAN_gap_with_the_coupling_eV": 2.28, "valence_top_at": "zone-boundary point k = (0, 0.5, 0)", "conduction_bottom_at": "zone-boundary point k = (0.5, 0.5, 0)", "valence_spin_splitting_meV": 0, "valence_spin_splitting_coefficient_α_eV_Å": 0, "conduction_spin_splitting_meV": 0, "conduction_spin_splitting_coefficient_α_eV_Å": 0}, "ground_state": {"method": "r²SCAN+rVV10", "program": "dft", "energy_above_hull_meV_per_atom": 77, "magnetic_order": "none"}, "notes_on_the_results": {"notes": ["Without the coupling, neither edge is a threefold level that lies clear of the other bands, so no split-off energy is given."]}, "run_times": {"this_property": ["r²SCAN single point, 2 runs (12 atoms): 14 s (24 k-points) and 32 s (96 k-points) on 4 vCPUs (Intel Xeon).", "r²SCAN single point with band energies, 2 runs (12 atoms, 24 k-points): 7 s (bands at 89 k-points) and 26 s (bands at 49 k-points) on 16 vCPUs.", "r²SCAN single point with band energies (12 atoms, 24 k-points, bands at 15 k-points): 18 s on 4 vCPUs (Intel Xeon).", "r²SCAN+SOC single point with band energies (12 atoms, 24 k-points, with a search for the band edges over many further k-points): 11 s on 16 vCPUs (Intel Xeon).", "Together these used 16 vCPU-minutes."]}}